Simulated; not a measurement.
{"film": "amorphous In–Ga–Zn oxide (In:Ga:Zn = 1:1:4)", "defect": "one added H", "method": "Plane-wave PAW DFT in VASP 6.6.1, with the potentials In_d, Ga_d_GW, Zn, O and H, at 450 eV, in a periodic amorphous cell of about 72 metal atoms, made self-consistent at the one k-point (¼, ¼, ¼). Each run begins with a rough one in PBEsol, which in a charged cell gives a BRMIX warning, as it starts from neutral atoms. Every run is a single point at a structure that r²SCAN relaxed in our DFT code, in a cell that a learned potential had quenched. A defect's structure is a minimum from a search about one site. It needn't be the lowest there, nor its charge the stable one. The cell has one defect for about 100 O, and a uniform background cancels any charge. Its O are matched to the perfect film's by the least movement, which also names any vacant site, and a distance from the defect is from the nearest of that site and its H. r²SCAN and LAK are meta-GGAs, and HSE06 is a screened hybrid. A quadrupole coupling, as NMR sees it, is C_Q = eQV_zz/h, where V_zz is the largest principal value in size of the electric field gradient at the nucleus, with the atoms at rest and no spin. η is that tensor's asymmetry, from 0 to 1, and near 1 the sign of C_Q means little. Q is 2.85783 for ²H, −25.58 for ¹⁷O, 772 for ¹¹⁵In, 107 for ⁷¹Ga and 122 for ⁶⁷Zn, in mb (Pyykkö, Mol. Phys. 116, 1328, 2018), the last good to 8%. The cores are frozen, so their polarisation is left out. The atoms described are any H, any hydroxyl's O, the nearest metal to any H on metal and, where electrons are trapped, the nearby metal or pair of metals whose spheres gain most s electrons in r²SCAN. Beside an H, those must also match the metals that hold the electrons in our DFT code. If that leaves no O or no metal, the most changed one is added, which is that within 4 Å whose 1s level the defect moves most, up or down. In, Ga and Zn count as bonded to O within 2.65, 2.35 and 2.5 Å, and to H within 2.45, 2.2 and 2.25, and H to O within 1.3.", "film's_making": "The film is modelled by 6 cubic, periodic and stoichiometric cells of 156 atoms, with no surface and no hydrogen of their own. A learned potential cooled each from a melt, at 10 K/ps from 1,900 to 700 K, at no pressure. 2 more of this film's cells were dropped for beginning to crystallise. r²SCAN relaxed the cells to zero pressure, though a cube keeps a shear stress of about 1 GPa, and aged them: it put a vacancy (neutral, and +2) or a proton at each O, or a hydride beside each metal atom, relaxed, undid that and relaxed again, and kept any form that was over 0.04 eV lower with no O–O or metal–metal bond. A wider search can still find lower ones. A sputtered or ALD film isn't made so, and its structure may differ.", "known_errors": "Against PySCF's r²SCAN with all electrons in 11 small molecules, the gradients at In, Ga and Zn were on average 10 to 12% too small with the usual potentials, and 2 to 4% with semicore ones, which free the next s and p shells. With either they were about 4% too small at O, and 3% too large at H. In four cells of amorphous InGaZnO₄, semicore potentials raised In's by 10%, Ga's by 9% and Zn's by 4%. No value here is corrected for that. In five defects' cells with the usual potentials, a cutoff of 600 eV or four k-points moved an element's in r²SCAN by under 1% on average. No larger cell was tried, and no second code has repeated a film.", "lab_check": "Against seven measured couplings of Zn, Ga and O in crystalline oxides and hydroxides, r²SCAN's median miss was 20%, which misses our bar of 15%, LAK's 20% and HSE06's 18%. r²SCAN's were 20 to 26% too small at three Ga, 43% at the one Zn, and up to 17% too large at three O. With semicore potentials, which we tried afterwards, its median miss was 18%. We found none at In or H, or in a film.", "series": "Quadrupole couplings: added H atoms in amorphous In–Ga–Zn oxide (In:Ga:Zn = 1:1:4)", "cell": {"name": "cell 6, site 108", "atoms_with_no_defect": "In12 Ga12 Zn48 O84", "side_Å": 12.51, "film's_density_g/cm³": 5.7}, "charge": "−1", "hydrogen_is": "H on metal", "atoms_within_4_Å_of_the_defect_or_described_below,_by_their_numbers_in_this_cell,_xyz_in_Å": "H 156: 0.00 0.00 0.00; Zn 70: -1.50 -1.09 -0.06; In 1: 1.20 -0.63 1.34; Zn 29: 1.05 1.56 -1.07; O 76: 2.33 0.91 0.31; Zn 43: -1.17 1.98 1.05; O 136: -0.51 -1.92 1.62; O 91: -0.66 2.46 -0.74; O 108: -0.86 -1.75 -1.83; O 82: -2.64 0.49 -0.18; O 93: -1.18 0.91 2.70; O 101: 1.37 0.61 -2.75; Zn 45: 0.69 -2.80 -1.31; O 112: 2.20 -2.31 -0.08; In 9: -0.41 -0.31 -3.24; Zn 27: -2.25 1.81 -1.64; Zn 41: -1.48 -0.94 3.07; O 74: 0.74 3.06 1.70; O 139: 1.61 0.49 3.18; O 79: -2.71 -2.68 -0.09; In 4: 2.60 2.10 2.10; O 129: 2.16 -2.05 2.65", "about_this_form": ["This form came from a search for H on metal, which usually isn't the lowest at this charge: in r²SCAN a hydroxyl beside a metal–metal bond is often lower.", "The film doesn't go back once this defect is undone, so its changes include a lasting rearrangement."], "nuclei": [{"nucleus": "²H of atom 156", "is": "an H on metal", "neighbours_(and_how_many_O_each_metal_has)": "Zn at 1.86 Å (4 O), In at 1.91 Å (5 O), Zn at 2.17 Å (4 O); nearest O at 2.52 and 2.57 Å", "C_Q_MHz": {"r²SCAN": -0.03, "LAK": -0.031, "HSE06": -0.031}, "η": {"r²SCAN": 0.78, "LAK": 0.79, "HSE06": 0.75}}, {"nucleus": "¹⁷O of atom 101", "is": "the most changed O within 4 Å", "neighbours_(and_how_many_O_each_metal_has)": "Ga at 1.87 Å (4 O), Zn at 1.96 Å (4 O), In at 2.07 Å (4 O)", "from_the_defect_Å": 3.14, "in_the_perfect_film": "Ga at 1.90 Å (4 O), Zn at 2.03 Å (4 O), Zn at 2.14 Å (4 O), In at 2.17 Å (4 O)", "moved_from_there_Å": 0.42, "in_the_perfect_film_in_r²SCAN": {"C_Q_MHz": 3.64, "η": 0.3}, "C_Q_MHz": {"r²SCAN": 4.9, "LAK": 4.57, "HSE06": 5.08}, "η": {"r²SCAN": 0.5, "LAK": 0.51, "HSE06": 0.52}}, {"nucleus": "⁶⁷Zn of atom 70", "is": "the nearest metal to an H on metal", "neighbours": "O at 1.95, 2.00, 2.00 and 2.13 Å; H at 1.86 Å; nearest metal Zn at 2.95 Å", "from_the_defect_Å": 1.86, "in_the_perfect_film": "O at 1.91, 1.92, 1.95 and 2.09 Å; nearest metal Zn at 3.00 Å", "moved_from_there_Å": 0.16, "in_the_perfect_film_in_r²SCAN": {"C_Q_MHz": 22.8, "η": 0.21}, "C_Q_MHz": {"r²SCAN": -9.9, "LAK": -10.0, "HSE06": -10.2}, "η": {"r²SCAN": 0.66, "LAK": 0.72, "HSE06": 0.7}}], "other_atoms_within_4_Å": {"columns": "the atom (and its neighbours), its distance from the defect in Å, C_Q in MHz in the perfect film in r²SCAN, the same here in r²SCAN, LAK and HSE06, and η here in r²SCAN", "rows": ["In 1 (5 O and 1 H, was 5 O) 1.91 -276 286 284 301 0.38", "Zn 29 (4 O and 1 H, was 4 O) 2.17 -18.6 -10.9 -11.2 -11.4 0.86", "O 76 (In2Zn2) 2.52 -2.42 -1.89 -1.81 -1.96 0.29", "Zn 43 (5 O, was 4 O) 2.53 -30.1 -29.1 -29.7 -30.4 0.66", "O 136 (In2Zn2) 2.57 2.77 1.80 1.65 1.92 0.90", "O 91 (Zn4) 2.65 2.01 1.54 1.52 1.55 0.45", "O 108 (InZn3, was InZn2) 2.68 -2.83 -2.39 -2.19 -2.58 0.17", "O 82 (GaZn3, was GaZn2) 2.69 4.74 3.71 3.45 3.87 0.26", "O 93 (Zn4) 3.09 -3.03 -2.80 -2.69 -2.83 0.42", "Zn 45 (4 O) 3.17 20.8 -14.9 -15.2 -15.6 0.92", "O 112 (InGa2Zn) 3.19 2.49 2.76 2.56 2.92 0.12", "In 9 (4 O) 3.29 280 81 78 86 0.90", "Zn 27 (4 O) 3.32 11.6 13.4 13.6 13.7 0.64", "Zn 41 (4 O) 3.53 -21.7 -25.2 -25.5 -26.3 0.84", "O 74 (InZn3) 3.58 -2.39 2.51 -2.36 -2.69 0.99", "O 139 (In2Zn2) 3.60 -3.27 -3.24 -3.15 -3.34 0.57", "O 79 (InZn3) 3.81 -1.90 -2.38 -2.31 -2.47 0.27", "In 4 (5 O, was 6 O) 3.95 192 174 172 183 0.55", "O 129 (In2GaZn) 3.98 -2.24 -2.45 -2.36 -2.47 0.51"]}, "run_times": ["r²SCAN ground state, with core levels and field gradients, in VASP, 2 runs (156 to 157 atoms): 654 to 728 s each on 16 vCPUs (Intel Xeon).", "LAK ground state, with core levels and field gradients, in VASP (157 atoms): 753 s on 16 vCPUs (Intel Xeon).", "HSE06 ground state, with core levels and field gradients, in VASP (157 atoms): 2,030 s on 16 vCPUs (AMD EPYC)."]}